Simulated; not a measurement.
{"material": "amorphous SiO₂/largely crystalline HfO₂ with an oxide layer of 75% Mo and 25% Ge", "family": "dipole layers between amorphous silica and largely crystalline hafnia", "design": {"dopant": "Ge", "codopant": "Mo", "share": 75}, "added_cations_1e14_per_cm2": {"Ge": 1.81, "Mo": 5.44}, "method": "Learned potentials made this structure. NEP89 quenched the two films, and PET-MAD relaxed them, and then, with every mass set to 25 u, melted the middle of the stack at 5000 K, held it at 3200 K for 4.5 ps, cooled it to 1400 K in 9 ps and then to 100 K, and relaxed it. r²SCAN at 500 eV (PAW, Γ point, dipole correction) then relaxed it for up to 12 steps, towards 0.12 eV/Å. Atoms tagged 0 stayed where the potentials put them, and those tagged 2 moved as one body. The undoped stacks' and crystalline oxides' values were calculated beforehand in the DFT code, with the same PAW files. A threshold shift is the vacuum step of a blank, which is the same stack with a layer of HfO₂, less this stack's.", "check_against_measurements": "This method missed its check: for six elements, differences between mean shifts were 0.32 V off, where 0.25 was allowed and predicting no change gives 0.44. That supports a large change's direction, and not its size. The other quantities are unchecked. No measured shift was compared for Ge. No measured shift was compared for Mo.", "limits": "There is no silicon channel, gate metal or fixed charge, and the layer was put at the interface by hand. The potentials have no explicit long-range electrostatics. PET-MAD's energies favour large dipoles more than r²SCAN's do, so it probably exaggerates differences between layers. The slab's free faces can set its gap. The melt's height is fixed by an assumed volume for each oxide, which the added thickness mostly repeats.", "note": "This is one small glass. Its step scatters from glass to glass by 0.6 to 1.2 V, depending on the layer, so only the mean of many is a prediction. A state's shares are as the DFT code divides it among the atoms, and another division would give other shares.", "zero_of_the_shifts": "The blank only adds HfO₂ to HfO₂, which should shift nothing, yet its vacuum step lies 0.26 ± 0.05 V from that of the stack with no layer, for an unknown cause. So the zero of these shifts is unsure by about that much, and those from the blank were mostly more negative than the measured ones. This layer's mean shift is negative from the blank and positive from the stack with no layer, so the calculation doesn't show which way it moves a threshold.", "threshold_shift_of_all_cells_V": {"mean": -0.179, "standard_error": 0.084, "cells": 123, "mean_from_the_stack_with_no_layer": 0.086}, "r2SCAN": {"vacuum_step_hafnia_less_silica_eV": -1.719, "slab_gap_eV": 3.171, "highest_filled_state_shares": {"O": 0.95, "Si": 0.0, "Hf": 0.05, "Mo": 0.0, "Ge": 0.0}, "lowest_empty_state_shares": {"O": 0.38, "Si": 0.0, "Hf": 0.04, "Mo": 0.55, "Ge": 0.02}, "threshold_shift_V": 0.101, "largest_force_left_eV_per_angstrom": 0.117, "dopants": {"Ge": {"effective_coordination_number": 5.38, "oxygen_bond_angstrom": 1.852, "share_of_its_oxygens_on_Si": 0.0, "share_of_its_oxygens_on_Hf": 0.64}, "Mo": {"effective_coordination_number": 3.82, "oxygen_bond_angstrom": 1.775, "share_of_its_oxygens_on_Si": 0.09, "share_of_its_oxygens_on_Hf": 0.39}}, "Si_O_Si_bridges": 47, "oxygens_on_one_Si": 2, "O_O_bonds": 0}, "structure_from_the_learned_potentials": {"cell_angstrom": [10.5, 10.5, 31.0], "elements": "O O O O O O Si Si O Si Si O Si Si O O O Si O O O O O Si O Si O O O O O O Si O O Si Si Si O Si O O O O Si O O O Si O O Si Si Si O Si O O O Si O Si O O O Si O O O Si O O O Hf O Hf O O Hf O O O O O Hf Hf O O O O O O Hf O Hf O O O O Hf O O O O O O Hf Hf Hf Hf O O Hf O O O Hf Hf O O O Hf O O O Hf Hf Hf O Hf O O O Hf Hf O O Hf O O O O O Hf O O O Mo O Mo O O O Ge O O O O Mo Mo O Ge O O O O Mo O Mo O O O O O", "tags": "010010110101110000001111100001100101110110010101000011100010001111111111211221122212122212112112111122211112121122222122212122222121121112112111111111111111111111111111111111", "positions_angstrom": [[6.141, 8.973, 7.626], [10.253, 3.653, 12.328], [9.391, 1.949, 9.385], [10.166, 5.298, 6.579], [0.854, 7.679, 10.137], [6.963, 2.756, 8.738], [8.338, 3.194, 9.485], [0.809, 9.931, 13.039], [1.742, 6.793, 5.807], [4.52, 8.707, 10.746], [8.683, 5.002, 7.186], [8.86, 0.411, 11.427], [8.648, 3.549, 12.487], [3.656, 9.986, 14.047], [5.403, 3.307, 6.78], [3.148, 7.397, 7.984], [1.824, 9.548, 8.309], [3.17, 6.574, 6.58], [3.683, 3.306, 8.758], [4.172, 9.455, 9.375], [5.96, 9.084, 11.387], [8.316, 2.181, 13.32], [9.075, 6.834, 11.432], [3.441, 3.301, 10.369], [4.392, 7.091, 10.587], [0.199, 6.823, 6.33], [8.494, 9.266, 6.902], [4.538, 7.1, 5.851], [6.724, 8.22, 5.33], [3.582, 1.725, 10.776], [1.948, 4.288, 13.651], [7.877, 6.436, 6.964], [0.592, 8.653, 8.896], [1.993, 3.746, 10.959], [10.077, 9.801, 9.379], [9.037, 0.42, 9.842], [0.141, 7.255, 11.525], [6.374, 8.941, 12.968], [7.638, 0.006, 9.14], [7.709, 6.311, 12.15], [4.976, 9.054, 13.809], [3.407, 5.007, 6.831], [8.854, 4.558, 8.759], [1.006, 5.98, 11.979], [5.357, 8.448, 6.269], [8.034, 4.961, 13.026], [4.016, 9.436, 6.611], [3.749, 0.887, 13.231], [8.147, 7.855, 6.12], [7.968, 3.675, 6.5], [6.979, 1.038, 6.792], [7.304, 10.127, 7.613], [3.026, 0.61, 11.791], [5.233, 5.71, 10.28], [7.413, 10.109, 13.41], [4.506, 4.257, 7.747], [0.11, 7.644, 7.732], [5.345, 5.358, 8.66], [7.074, 7.473, 13.105], [3.329, 9.028, 8.059], [9.567, 7.525, 5.352], [6.842, 2.643, 7.128], [7.98, 3.398, 11.024], [10.032, 0.168, 13.745], [3.399, 9.504, 11.624], [8.637, 0.602, 13.012], [4.503, 4.406, 10.95], [2.088, 9.496, 13.938], [6.682, 5.947, 10.94], [1.181, 4.392, 12.206], [0.214, 8.564, 12.447], [1.405, 0.524, 11.941], [10.348, 3.596, 25.668], [3.425, 9.515, 20.311], [8.634, 8.273, 20.023], [10.347, 10.286, 24.142], [5.097, 9.168, 23.855], [1.186, 8.038, 19.762], [5.042, 6.788, 21.497], [5.096, 6.446, 23.656], [5.098, 3.916, 23.846], [6.845, 3.597, 25.665], [3.378, 2.619, 21.798], [8.597, 9.171, 23.85], [5.123, 1.543, 21.626], [6.847, 5.035, 24.136], [10.349, 6.402, 25.608], [10.345, 1.153, 25.619], [6.847, 5.297, 21.725], [1.596, 9.166, 23.851], [10.394, 5.319, 21.936], [3.312, 5.349, 21.946], [1.596, 7.694, 25.24], [3.278, 7.888, 21.563], [3.34, 4.077, 20.292], [8.598, 3.921, 23.854], [6.326, 2.186, 17.988], [0.044, 0.003, 18.326], [10.344, 7.906, 21.848], [6.918, 9.435, 20.276], [5.105, 1.195, 23.658], [8.597, 6.448, 23.653], [3.344, 8.842, 25.67], [6.818, 7.832, 21.697], [1.536, 5.462, 19.798], [6.926, 9.873, 18.144], [10.288, 9.498, 20.296], [1.597, 2.447, 25.244], [8.646, 6.811, 21.483], [5.096, 7.695, 25.242], [3.633, 10.261, 15.66], [8.476, 3.13, 20.281], [10.349, 5.033, 24.136], [3.348, 6.4, 25.612], [1.601, 6.443, 23.654], [10.345, 8.843, 25.667], [3.347, 10.28, 24.142], [8.592, 1.526, 21.626], [6.846, 6.403, 25.611], [6.847, 8.844, 25.668], [8.598, 1.201, 23.659], [1.638, 1.522, 21.608], [1.599, 3.914, 23.85], [8.039, 4.989, 16.622], [3.348, 3.594, 25.667], [3.348, 5.032, 24.137], [8.596, 7.698, 25.238], [5.098, 2.449, 25.241], [3.35, 1.152, 25.611], [10.379, 3.974, 20.272], [1.593, 1.194, 23.661], [4.924, 8.284, 16.93], [9.805, 6.764, 17.677], [6.847, 10.286, 24.143], [1.309, 6.764, 18.102], [10.286, 0.095, 22.021], [5.234, 3.206, 20.291], [8.597, 2.448, 25.245], [5.19, 8.22, 19.803], [8.729, 1.251, 16.524], [6.851, 1.154, 25.619], [1.654, 0.044, 20.29], [6.854, 2.617, 21.97], [1.5, 6.762, 21.49], [1.651, 8.336, 16.725], [5.077, 5.648, 17.126], [6.907, 7.135, 18.176], [10.364, 1.502, 17.406], [9.015, 5.59, 19.812], [3.292, 9.043, 16.955], [1.66, 2.941, 20.084], [10.374, 2.597, 21.78], [1.081, 1.597, 16.248], [5.018, 6.994, 18.347], [0.329, 6.48, 14.643], [5.183, 3.337, 15.911], [8.56, 0.293, 20.066], [3.689, 3.562, 18.226], [8.213, 5.926, 18.016], [7.011, 0.793, 17.107], [5.115, 0.203, 20.139], [6.878, 3.9, 20.56], [6.135, 0.512, 15.712], [10.255, 3.049, 18.306], [3.426, 0.095, 22.051], [4.697, 5.772, 19.787], [5.266, 3.877, 17.492], [3.231, 10.135, 18.3], [1.814, 5.715, 14.913], [6.868, 4.569, 18.835], [3.063, 6.84, 14.632], [6.874, 0.063, 22.013], [3.244, 7.402, 18.356], [1.809, 5.35, 16.718]]}, "structure_after_r2SCAN": {"cell_angstrom": [10.5, 10.5, 31.0], "elements": "O O O O O O Si Si O Si Si O Si Si O O O Si O O O O O Si O Si O O O O O O Si O O Si Si Si O Si O O O O Si O O O Si O O Si Si Si O Si O O O Si O Si O O O Si O O O Si O O O Hf O Hf O O Hf O O O O O Hf Hf O O O O O O Hf O Hf O O O O Hf O O O O O O Hf Hf Hf Hf O O Hf O O O Hf Hf O O O Hf O O O Hf Hf Hf O Hf O O O Hf Hf O O Hf O O O O O Hf O O O Mo O Mo O O O Ge O O O O Mo Mo O Ge O O O O Mo O Mo O O O O O", "tags": "010010110101110000001111100001100101110110010101000011100010001111111111211221122212122212112112111122211112121122222122212122222121121112112111111111111111111111111111111111", "positions_angstrom": [[6.141, 8.973, 7.626], [10.332, 3.686, 12.396], [9.391, 1.949, 9.385], [10.166, 5.298, 6.579], [0.879, 7.692, 10.148], [6.963, 2.756, 8.738], [8.345, 3.194, 9.484], [0.884, 9.928, 13.175], [1.742, 6.793, 5.807], [4.542, 8.731, 10.758], [8.683, 5.002, 7.186], [8.908, 0.391, 11.443], [8.722, 3.559, 12.5], [3.732, 9.864, 14.265], [5.403, 3.307, 6.78], [3.148, 7.397, 7.984], [1.824, 9.548, 8.309], [3.17, 6.574, 6.58], [3.683, 3.306, 8.758], [4.172, 9.455, 9.375], [5.981, 9.115, 11.404], [8.39, 2.184, 13.321], [9.144, 6.867, 11.457], [3.492, 3.31, 10.406], [4.444, 7.107, 10.599], [0.199, 6.823, 6.33], [8.494, 9.266, 6.902], [4.538, 7.1, 5.851], [6.724, 8.22, 5.33], [3.658, 1.773, 10.963], [2.02, 4.34, 13.763], [7.877, 6.436, 6.964], [0.592, 8.653, 8.896], [2.075, 3.8, 11.05], [10.077, 9.801, 9.379], [9.039, 0.418, 9.849], [0.21, 7.286, 11.562], [6.414, 8.94, 12.977], [7.638, 0.006, 9.14], [7.768, 6.321, 12.137], [5.034, 8.962, 13.853], [3.407, 5.007, 6.831], [8.854, 4.558, 8.759], [1.061, 6.022, 12.069], [5.357, 8.448, 6.269], [8.092, 4.975, 13.022], [4.016, 9.436, 6.611], [3.851, 0.779, 13.446], [8.147, 7.855, 6.12], [7.968, 3.675, 6.5], [6.979, 1.038, 6.792], [7.304, 10.127, 7.613], [3.134, 0.62, 11.975], [5.281, 5.725, 10.279], [7.427, 10.134, 13.422], [4.506, 4.257, 7.747], [0.11, 7.644, 7.732], [5.345, 5.358, 8.66], [7.129, 7.48, 13.087], [3.329, 9.028, 8.059], [9.567, 7.525, 5.352], [6.842, 2.643, 7.128], [8.054, 3.409, 11.035], [10.05, 0.136, 13.81], [3.44, 9.527, 11.659], [8.682, 0.594, 13.03], [4.58, 4.409, 10.949], [2.137, 9.471, 14.13], [6.745, 5.959, 10.919], [1.26, 4.44, 12.306], [0.338, 8.576, 12.503], [1.514, 0.568, 12.158], [10.894, 3.348, 26.178], [3.954, 9.271, 20.754], [9.174, 8.008, 20.549], [10.892, 10.039, 24.652], [5.642, 8.92, 24.365], [1.749, 7.774, 20.243], [5.565, 6.538, 21.981], [5.641, 6.198, 24.166], [5.643, 3.669, 24.356], [7.39, 3.349, 26.175], [3.929, 2.369, 22.31], [9.142, 8.924, 24.36], [5.66, 1.282, 22.136], [7.392, 4.787, 24.646], [10.894, 6.155, 26.118], [10.89, 0.905, 26.129], [7.386, 5.04, 22.218], [2.141, 8.919, 24.361], [10.947, 5.063, 22.443], [3.855, 5.107, 22.446], [2.141, 7.446, 25.749], [3.815, 7.654, 22.032], [3.883, 3.825, 20.795], [9.143, 3.674, 24.363], [6.823, 1.878, 18.522], [0.564, -0.285, 18.813], [10.899, 7.648, 22.347], [7.455, 9.175, 20.779], [5.65, 0.948, 24.168], [9.142, 6.201, 24.163], [3.889, 8.595, 26.18], [7.337, 7.576, 22.186], [2.08, 5.204, 20.267], [7.465, 9.594, 18.664], [10.838, 9.23, 20.789], [2.142, 2.2, 25.754], [9.19, 6.558, 21.996], [5.641, 7.448, 25.752], [3.875, 9.907, 15.9], [9.019, 2.874, 20.803], [10.894, 4.785, 24.646], [3.892, 6.152, 26.121], [2.146, 6.196, 24.163], [10.89, 8.596, 26.176], [3.892, 10.033, 24.651], [9.133, 1.263, 22.135], [7.391, 6.155, 26.12], [7.392, 8.597, 26.178], [9.143, 0.954, 24.168], [2.19, 1.259, 22.113], [2.144, 3.667, 24.359], [8.66, 4.744, 17.164], [3.893, 3.346, 26.176], [3.893, 4.785, 24.646], [9.141, 7.451, 25.748], [5.644, 2.201, 25.75], [3.894, 0.904, 26.121], [10.923, 3.701, 20.79], [2.138, 0.947, 24.171], [5.456, 8.036, 17.35], [10.315, 6.589, 18.228], [7.392, 10.039, 24.653], [1.842, 6.482, 18.531], [10.843, -0.17, 22.522], [5.774, 2.946, 20.785], [9.142, 2.201, 25.755], [5.705, 7.966, 20.267], [9.205, 0.974, 17.017], [7.396, 0.906, 26.128], [2.199, -0.192, 20.758], [7.389, 2.36, 22.484], [2.047, 6.512, 21.966], [2.128, 8.105, 17.244], [5.645, 5.383, 17.614], [7.434, 6.887, 18.696], [10.854, 1.204, 17.892], [9.563, 5.33, 20.328], [3.806, 8.771, 17.333], [2.207, 2.693, 20.618], [10.916, 2.328, 22.291], [1.559, 1.32, 16.727], [5.555, 6.759, 18.796], [0.617, 6.548, 14.965], [5.781, 3.052, 16.466], [9.103, 0.026, 20.579], [4.19, 3.346, 18.718], [8.764, 5.697, 18.551], [7.491, 0.501, 17.61], [5.648, -0.052, 20.641], [7.418, 3.638, 21.061], [6.558, 0.162, 16.259], [10.8, 2.717, 18.843], [3.959, -0.164, 22.541], [5.221, 5.53, 20.27], [5.804, 3.622, 18.036], [3.824, 9.846, 18.7], [2.038, 5.66, 15.159], [7.41, 4.3, 19.332], [3.337, 6.743, 14.934], [7.415, -0.194, 22.521], [3.776, 7.105, 18.727], [2.094, 5.195, 16.96]]}, "run_times": ["melt and quench of 2 cells with the learned potential PET-MAD, 64 runs (174 atoms): 3,781 to 7,024 s each on 4 vCPUs (AMD EPYC, Intel Xeon).", "r²SCAN relaxation, 128 runs (174 atoms): 132 to 1,080 s each on 16 vCPUs (AMD EPYC, Intel Xeon).", "HSE06 single point, 3 runs (174 atoms): 662 to 1,084 s each on 16 vCPUs (AMD EPYC, Intel Xeon)."]}